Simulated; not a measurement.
{"formula": "Sc3VO6", "space_group": "R-3", "property": "quasiparticle band gap", "method": {"name": "G₀W₀ from r²SCAN, without phonons or spin–orbit coupling, but for the values that name the coupling", "program": "VASP 6.6.1", "known_error": "In our tests on 16 magnetic insulators of 3d metals, G₀W₀ from r²SCAN missed the measured gap, mostly an optical one, by 0.35 eV on average and by 1.1 at worst, and was usually too narrow."}, "notes": ["The d orbitals of V are filled as in the ground state, but neither r²SCAN nor G₀W₀ has a U.", "The least direct gap is taken within one spin.", "VASP gives the quasiparticle levels, in the ground state's magnetic order, and our own scripts extrapolate them in k-points and basis and interpolate them between k-points.", "Coordinates of k are in the reciprocal axes of the conventional cell.", "The remaining notes are on the crystal's structure and ground state.", "r²SCAN+U can choose the wrong magnetic order, or give one to a crystal that really has none."], "caution": "Some of these results are doubtful; see the notes after them.", "values": {"band_gap_eV": 2.22, "gap_type": "indirect, but nearly direct", "valence_top_at": "zone-boundary point k = (0.5, 0.5, 0)", "conduction_bottom_at": "zone-boundary point k = (0, 1, 0.5)", "least_direct_gap_eV": 2.24, "least_direct_gap_at": "zone-boundary point k = (0.5, 0.5, 0)", "numerical_error_eV": 0.11, "band_gap_with_spin_orbit_eV": 2.24, "band_gap_in_r²SCAN_eV": 0.74, "distance_between_the_two_spins'_valence_tops_eV": 3.31, "distance_between_the_two_spins'_conduction_bottoms_eV": 0.94, "quasiparticle_weight_at_valence_top": 0.69, "quasiparticle_weight_at_conduction_bottom": 0.7}, "structure": {"cell": {"a": 8.818, "c": 10.244}, "sites": [["Sc", "18f", 0.0427, 0.2678, 0.2046], ["V", "3a", 0, 0, 0], ["V", "3b", 0, 0, 0.5], ["O", "18f", 0.0243, 0.2101, 0.4002], ["O", "18f", 0.027, 0.1873, 0.8768]], "relaxed_in": "r²SCAN+U (U = 1 eV on V)", "starting_structure": "a calculated one from the Alexandria database"}, "ground_state": {"method": "r²SCAN+U", "program": "our DFT code", "energy_above_hull_meV_per_atom": 3, "band_gap_eV": 1.39, "magnetic_order": "ferromagnetic", "kind_of_order_is_decided_in_this_method": false}, "notes_on_the_results": {"notes": ["Both edges belong to the majority spin.", "Other k-points, in another valley or along a flat band, lie so near an edge in energy that whether the gap is direct is too close to tell.", "The valence top of the majority spin lies 3.31 eV above the other spin's, and the conduction bottom of the majority spin lies 0.94 eV below the other spin's. The two bottoms lie 1.02 eV apart in r²SCAN+U and 1.00 eV apart in r²SCAN.", "By their charge within the atoms' spheres, the states at the top are 70% V d and 14% O p, and those at the bottom 74% V d. Those at the other spin's bottom are 67% V d. In these runs r²SCAN's own gap is 0.74 eV. The electrons' permittivity ε∞, in the RPA on r²SCAN's orbitals, is 4.4 on the finest mesh. The quasiparticles' weights Z are 0.69 at the top and 0.70 at the bottom.", "Convergence: meshes of 4 and 8 k-points, with the screening and the empty bands cut off at 100 eV, put the two edge states 2.14 eV apart. Extrapolating the mesh changes that by +0.02 eV, and extrapolating the basis by +0.07 eV. These steps are numerical, and only their sum is G₀W₀'s gap. The basis's effect was found on a coarse mesh, with cutoffs of up to 360 eV, and carried to these states by a fit on their orbitals. The gap's numerical error is about ±0.11 eV, mostly from the basis. The error of the conduction bottoms' distance is about ±0.12 eV.", "With spin–orbit coupling and the spins along c, the gap is 2.24 eV and the two spins' conduction bottoms lie 0.92 eV apart. The shifts are those of like states in self-consistent r²SCAN+U, at the edges' k-points and others near them in energy. That run has a U of 4 eV, starts from the collinear filling of the d orbitals, and tries no other.", "The remaining notes are on the crystal's structure and ground state.", "The magnetic order is undecided, since the lowest states are too close to rank with confidence.", "The gap depends on the order: in r²SCAN+U and on the same k-points, another state, with opposed spins and no net moment, has a gap that is 0.17 eV wider."]}, "run_times": {"this_property": ["VASP, G₀W₀@r²SCAN quasiparticle energies with ground states in r²SCAN+U and r²SCAN, 2 runs (20 atoms, 608 bands, 100 eV screening cutoff, spin-polarised): 5.7 min (4 k-points) and 12 min (2×2×2 k-mesh) on 16 vCPUs (AMD EPYC).", "VASP, G₀W₀@r²SCAN quasiparticle energies with ground states in r²SCAN+U and r²SCAN, 2 runs (20 atoms, 4 k-points, spin-polarised): 50 min (2,272 bands, 260 eV screening cutoff) and 3.2 h (3,648 bands, 360 eV screening cutoff) on 32 vCPUs (AMD EPYC).", "VASP, r²SCAN+U band energies with and without spin–orbit coupling, including ground states in r²SCAN+U and r²SCAN (20 atoms, 4 k-points, spin-polarised): 11 min on 16 vCPUs (AMD EPYC).", "Together these used 136 vCPU-hours."]}}